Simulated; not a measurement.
{"formula": "Sc3Nb", "space_group": "I4/mmm", "property": "optical response and colour of a metal", "method": {"name": "r²SCAN", "program": "dft", "known_error": "In our tests on 21 metals, its reflectance near 633 nm missed the measured one by 4 percentage points in the median, but by 19 to 28 in copper, TiN and AuAl₂, and in an earlier test by 38 in VN."}, "notes": ["The spectrum is that of independent particles, without local fields or spin–orbit coupling. The free electrons' damping isn't calculated, but taken as 0.1 eV. The transitions between bands are smeared by 0.1 eV, and their lifetimes, which would smooth peaks and dips, are left out.", "A reflectance is a flat surface's at normal incidence, and the colour is that of its mirror reflection in daylight. They and ε are means over polarisations. The film is free-standing and has that mean ε, and the sunlight is AM1.5G. The sphere is far smaller than the wavelength, and a value for a range is a mean over photon energy.", "The lowest plasmon is taken as the first energy at which ε₁ rises through zero with an ε₂ under 2, or under 5 if that zero is sharp. The strongest peak of energy loss can lie far higher."], "values": {"unscreened_plasma_energy_of_free_electrons_eV": 2.45, "least_unscreened_plasma_energy_over_polarisations_eV": 2.27, "polarisation_of_plasmon_and_onset": "along c", "lowest_plasmon_eV": 6.71, "interband_onset_eV": null, "reflectance_percent": {"450 nm": 55, "550 nm": 53, "633 nm": 59, "650 nm": 60}, "permittivity_at_633_nm": {"ε1": -5.7, "ε2": 17}, "interband_ε2": {"0.5 eV": 69, "0.75 eV": 68, "1 eV": 51, "1.25 eV": 39, "1.5 eV": 29, "2 eV": 17, "3 eV": 11, "5 eV": 5.4}, "plasmonic_quality_−ε1/ε2_at_633_nm": 0.33, "colour_CIELAB": {"L*": 79, "a*": 4, "b*": 0, "C*": 4}, "sunlight_absorbed_by_an_opaque_piece_percent": 39, "daylight_through_a_10_nm_film_percent": 27, "width_of_hyperbolic_range_eV": 0.0, "absorption_of_a_small_sphere_in_water_um2_per_um3": {"400 to 700 nm": 18, "700 to 1350 nm": 4.4}, "mean_interband_ε2_from_800_to_2500_nm": 51}, "structure": {"cell": {"a": 4.46, "c": 8.924}, "sites": [["Sc", "2a", 0, 0, 0], ["Sc", "4d", 0, 0.5, 0.25], ["Nb", "2b", 0, 0, 0.5]], "relaxed_in": "r²SCAN", "starting_structure": "a calculated one from the Alexandria database"}, "ground_state": {"method": "r²SCAN", "program": "dft", "energy_above_hull_meV_per_atom": 143, "magnetic_order": "none"}, "notes_on_the_results": {"notes": ["The free electrons' plasma energy is 2.45 eV (2.3 across c and 2.8 along c). The plasmon is given for light polarised along c, where the crystal conducts best. That polarisation's ε₁ first rises through zero at 0.32 eV, but with an ε₂ of 85 that is too damped to count as a plasmon. The lowest zero that is sharp, or has little loss, is the plasmon at 6.71 eV. By axis, the lowest plasmons are: 6.71 eV (a zero at 0.21 eV is too damped) across c and 6.71 eV (a zero at 0.32 eV is too damped) along c.", "Up to 8 eV, the mean ε₂ of the transitions between bands has a local peak of 7.2 at 7.3 eV. For light polarised along c, the ε₂ of the transitions between bands is already over 1 at 0.3 eV, the lowest energy that is looked at, so no onset is given. A clear window, in which it stays under 1 just above the plasmon, is looked for only where the plasmon lies under 5 eV.", "The absorption of a small sphere of it in water has no strong, clear peak between 0.5 and 5 eV, but rises to 94 μm² per μm³ by 5 eV. The sphere's plasmon needs ε₁ near −3.5 and a small ε₂.", "From 0.84 eV to 0.91 eV, ε₁ is negative for one polarisation and positive for another. But to count as hyperbolic it has to be larger in size than ε₂ in both, and no such range is 0.05 eV wide. Within that stretch it comes nearest at 0.87 eV, where ε is 4.4 + 65i across c and −5.8 + 69i along c."]}, "run_times": {"this_property": ["r²SCAN single point with independent-particle optics (4 atoms, 800 k-points, 400-point k-mesh for the optics, 70 bands, k·p interpolation between the k-points): 44 s on 4 vCPUs (Intel Xeon)."]}}